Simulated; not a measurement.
{"formula": "EuSn2O2(OH)2", "space_group": "P2_1", "property": "relaxed structure and formation energy", "method": {"name": "r²SCAN+rVV10", "program": "dft", "known_error": "On layered crystals in our tests, it missed measured formation enthalpies by 0.08 eV per atom and volumes by 1.9% on average. Its competing phases and elements may have used any of our builds. Put on one zero, their energies agreed within 0.13 meV per atom in nine of ten, but about one magnetic run in fifty ended in another state."}, "notes": ["A learned potential took the relaxation's first steps, and DFT finished it. No distortion of lower symmetry was looked for, except any that an order of spins or orbitals brings, so the crystal may be unstable against one.", "The values with spin–orbit coupling rest on a further run, with no atom moved and the spins started along c. All the others leave it out.", "The hull is built from a list of measured and predicted phases of these elements, in the same method. Most of those were relaxed by a learned potential and then loosely by DFT, which in a few left the potential's cell as it was.", "The formation energy leaves out zero-point energy, which matters with so much hydrogen.", "A label such as Sn1 counts that element's sites, in the structure's order.", "Our list of phases has no other structure of this formula, so none was compared.", "r²SCAN can make the volume of a compound of divalent Eu 5% too small."], "caution": "Some of these results are doubtful; see the notes after them.", "structure": {"cell": {"a": 6.813, "b": 5.589, "c": 7.189, "beta": 105.41}, "sites": [["Eu", "2a", 0.1568, 0, 0.423], ["Sn", "2a", 0.088, 0.0164, 0.8944], ["Sn", "2a", 0.3705, 0.5158, 0.8504], ["O", "2a", 0.1454, 0.7584, 0.7073], ["O", "2a", 0.1655, 0.2575, 0.7046], ["O", "2a", 0.2072, 0.549, 0.2992], ["O", "2a", 0.4906, 0.0399, 0.3703], ["H", "2a", 0.3043, 0.5375, 0.2224], ["H", "2a", 0.3983, 0.5303, 0.5099]], "relaxed_in": "r²SCAN+rVV10", "before_relaxation": {"source": "a guess, made by putting other elements into another crystal's structure, and relaxing or resizing it with learned potentials", "space_group": "P2_1", "cell": {"a": 6.837, "b": 5.643, "c": 7.274, "beta": 105.15}, "sites": [["Eu", "2a", 0.1572, 0, 0.4256], ["Sn", "2a", 0.0903, 0.0229, 0.8918], ["Sn", "2a", 0.3704, 0.522, 0.8441], ["O", "2a", 0.1412, 0.7615, 0.7073], ["O", "2a", 0.1664, 0.2627, 0.7041], ["O", "2a", 0.2055, 0.5678, 0.2938], ["O", "2a", 0.4915, 0.0503, 0.3764], ["H", "2a", 0.3026, 0.5477, 0.2182], ["H", "2a", 0.3985, 0.5394, 0.5053]]}}, "values": {"formation_energy_eV_per_atom": -1.744, "energy_above_hull_meV_per_atom": 54, "cohesive_energy_eV_per_atom": 4.57, "band_gap_eV": 0.0, "states_at_fermi_level_per_eV_per_atom": null, "unenhanced_sommerfeld_coefficient_mJ_per_K2_per_mol_of_atoms": null, "density_g_per_cm3": 5.73, "volume_Å3_per_atom": 14.66, "magnetic_order": "antiferromagnetic", "kind_of_order_is_decided_in_this_method": false, "net_moment_μB_per_formula_unit": 0.0, "formation_energy_with_spin_orbit_eV_per_atom": -1.742, "band_gap_with_spin_orbit_eV": 0.0, "states_at_fermi_level_with_spin_orbit_per_eV_per_atom": null, "dimensions_of_bonding": 2, "is_polar": true, "nearest_neighbours_Å": {"O–H": 0.97, "Sn–O": 2.06, "Eu–O": 2.41}, "neighbours": {"Eu": "6 O at 2.41 to 2.72 Å [1 more O at 3.24 Å]", "Sn1 and Sn2": "3 O at 2.06 to 2.13 Å [SnO₃ trigonal pyramid]", "O1 and O2": "2 Sn at 2.08 to 2.10 Å (112° apart) and 2 Eu at 2.47 to 2.54 Å", "O3": "1 H at 0.97 Å, 1 Sn at 2.13 Å and 1 Eu at 2.72 Å", "O4": "1 H at 0.99 Å, 1 Sn at 2.06 Å and 1 Eu at 2.41 Å", "H1": "1 O at 0.97 Å", "H2": "1 O at 0.99 Å, facing 1 O at 1.72 Å (O–H···O 173°)"}, "shortest_distances_of_other_pairs_Å": {"Sn–Sn": 3.45, "Eu–Sn": 3.54, "Eu–Eu": 3.85}, "lowest_mixture_of_other_formulas": [{"formula": "Eu2Sn2O7", "space_group": "Fd-3m", "share_of_atoms": 0.458, "formation_energy_eV_per_atom": -2.639, "structure_is_from": "the Materials Project"}, {"formula": "H2O", "space_group": "R-3", "share_of_atoms": 0.208, "formation_energy_eV_per_atom": -1.067, "structure_is_from": "the Materials Project"}, {"formula": "Eu(OH)3", "space_group": "P6_3/m", "share_of_atoms": 0.194, "formation_energy_eV_per_atom": -1.885, "structure_is_from": "the Materials Project"}, {"formula": "Sn", "share_of_atoms": 0.139}], "energy_above_that_mixture_meV_per_atom": 54}, "notes_on_the_results": {"notes": ["Through its 6 O, Eu shares edges with 2 Eu and 3 Sn, and corners with 4 Sn. Through its 3 O, Sn1 shares edges with 2 Eu, and corners with 1 Eu and 2 Sn (Sn–O–Sn 112°). Through its 3 O, Sn2 shares an edge with 1 Eu, and corners with 3 Eu and 2 Sn (Sn–O–Sn 112°).", "The strongest bonds, judged by their lengths, form layers, and the shortest contact between those is Sn–H at 2.83 Å. Between atoms other than H it is Sn–Sn at 3.54 Å.", "The formation energy is relative to distorted bcc Eu (antiferromagnetic in r²SCAN+rVV10), grey Sn, O₂ molecules and H₂ molecules.", "The relaxed crystal is itself among the listed phases, one built by analogy with a form of BaSn₂O₄H₂.", "The magnetic order is undecided, since the lowest states are too close to rank with confidence.", "Any gap is under 0.05 eV, as the valence and conduction bands touch or nearly do. r²SCAN puts europium's filled 4f states too high, which often closes a gap. In that functional the crystal's electrons nearly fill whole bands, so the real one may well be a semiconductor.", "r²SCAN+rVV10 can choose the wrong magnetic order in a metal.", "No value is given for the states at the Fermi level or the Sommerfeld coefficient, since the states vary too steeply with energy there for an average to describe them."]}, "run_times": {"relaxation_and_ground_state": ["The learned potential PET-OMat, first guess at the structure, which DFT may not use (18 atoms): 9 s on 4 vCPUs (AMD EPYC).", "r²SCAN+rVV10 single point, 21 runs (spin-polarised): from 14 s (18 atoms, 160 k-points, light settings) to 77 s (18 atoms, 360 k-points) on 16 vCPUs, summing to 14 min.", "r²SCAN+rVV10 relaxation (18 atoms, 150 k-points, spin-polarised, 10 steps): 2.2 min on 16 vCPUs (Intel Xeon).", "r²SCAN+rVV10 single point with band energies (36 atoms, 180 k-points, bands at 148 k-points, spin-polarised): 1.9 min on 16 vCPUs (AMD EPYC).", "r²SCAN+rVV10 single point with density of states (36 atoms, 50 k-points, 400-point k-mesh for the density of states, spin-polarised): 94 s on 16 vCPUs (AMD EPYC).", "r²SCAN+rVV10+SOC single point with density of states (36 atoms, 50 k-points, 400-point k-mesh for the density of states): 15 min on 16 vCPUs (AMD EPYC).", "Together these used 9.0 vCPU-hours."]}}